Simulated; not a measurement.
{"formula": "Cu2Ag3Au2", "space_group": "Cmmm", "property": "electric field gradients and quadrupole couplings", "method": {"name": "r²SCAN", "program": "dft", "known_error": "These runs use's own PAW data, which differ from the ground state's."}, "notes": ["The gradients are for atoms at rest. Vzz is the tensor's principal value of largest size. A coupling is the size of eQVzz/h, for the isotope's tabulated quadrupole moment Q (Stone, IAEA, INDC(NDS)-0833, 2021). A site's number counts its element's sites in the structure's order.", "Spin–orbit coupling is left out, which can move the gradients at and beside Au. In our tests it moved some heavy elements' by next to nothing, and Bi's in Bi₂Se₃ by over half."], "caution": "Some of these results are doubtful; see the notes after them.", "structure": {"cell": {"a": 4.133, "b": 18.933, "c": 2.821}, "sites": [["Cu", "4i", 0, 0.2153, 0], ["Ag", "2c", 0.5, 0, 0.5], ["Ag", "4i", 0, 0.0758, 0], ["Au", "4j", 0, 0.3397, 0.5]], "relaxed_in": "r²SCAN", "starting_structure": "a calculated one from the Alexandria database"}, "values": {"sites": {"Cu": {"Vzz_1e21_V_per_m2": 1.67, "asymmetry": 0.14, "isotope": "63Cu", "quadrupole_coupling_size_MHz": 8.89, "highest_NQR_line_MHz": 4.46}, "Ag1": {"Vzz_1e21_V_per_m2": 1.15, "asymmetry": 0.58}, "Ag2": {"Vzz_1e21_V_per_m2": -1.64, "asymmetry": 0.82}, "Au": {"Vzz_1e21_V_per_m2": -13.6, "asymmetry": 0.18, "Vzz_axis": "along c (towards a neighbouring Au)", "isotope": "197Au", "quadrupole_coupling_size_MHz": 180, "highest_NQR_line_MHz": 90.5}}}, "ground_state": {"method": "r²SCAN", "program": "dft", "energy_above_hull_meV_per_atom": 39, "magnetic_order": "none"}, "notes_on_the_results": {"notes": ["By Löwdin's projections in the DFT code, Au's d orbitals hold 9.77 electrons, and dxy + dx²−y² − (dxz + dyz)/2 − dz² is +0.03, with z along the axis of Vzz. These counts move charge from anions to cations, so they compare only between sites with like neighbours, and to about 0.03 electron. A positive imbalance makes Vzz more positive, but uneven p orbitals, which aren't counted, often outweigh it.", "The gradient at Au is less sure than the known error says. Those of linear gold(I) were 11 to 38% too small, and those of square-planar gold(III) up to 1.9 mm/s off, most of all where the measured one is near zero.", "At Cu, Ag1 and Ag2, a coarser mesh of k-points may change the gradient by up to a quarter, or by 0.04 × 10²¹ V/m² where it is small.", "Where the asymmetry is near 1, Vzz's sign and axis say little."]}, "run_times": {"this_property": ["r²SCAN single point with electric field gradients (7 atoms, 3,600 k-points): 92 s on 4 vCPUs (Intel Xeon).", "r²SCAN single point with electric field gradients on a coarser k-mesh as a check (7 atoms, 1,664 k-points): 35 s on 4 vCPUs (Intel Xeon).", "r²SCAN single point (7 atoms, 832 k-points): 42 s on 4 vCPUs (AMD EPYC).", "Together these used 11 vCPU-minutes."]}}